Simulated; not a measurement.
{"formula": "La2ZnSn", "space_group": "Fm-3m", "property": "Mössbauer parameters", "of": {"nucleus": "119Sn"}, "method": {"name": "r²SCAN", "program": "dft", "known_error": "In our tests its isomer shifts missed 27 measured ones by 0.12 mm/s on average, and its splittings were typically a quarter off, and too large for tin(II)."}, "notes": ["The parameters are for atoms at rest. Velocities are for the γ ray of 23.87 keV.", "The isomer shift is against CaSnO₃ or SnO₂, from the density at the nucleus by a straight line that is fitted to the measured shifts of 27 sites. How well it ranks similar crystals hasn't been tested.", "The values leave out spin–orbit coupling."], "values": {"sites": {"Sn": {"isomer_shift_mm_per_s": 2.01, "quadrupole_splitting_mm_per_s": 0}}}, "structure": {"cell": {"a": 7.735}, "sites": [["La", "8c", 0.25, 0.25, 0.25], ["Zn", "4a", 0, 0, 0], ["Sn", "4b", 0.5, 0.5, 0.5]], "relaxed_in": "r²SCAN", "starting_structure": "a calculated one from the Alexandria database"}, "ground_state": {"method": "r²SCAN", "program": "dft", "energy_above_hull_meV_per_atom": 101, "magnetic_order": "none"}, "notes_on_the_results": {"notes": ["By Löwdin's projections, Sn's valence shell holds 1.41 s and 3.09 p electrons. These counts move charge from anions to cations, so they compare only between sites with like neighbours, and to about 0.03 electron. In a few test crystals an s electron was worth about +3.6 mm/s of shift, and a p electron −0.4."]}, "run_times": {"this_property": ["r²SCAN single point with electric field gradients, 2 runs (4 atoms): 13 s (15×15×15 k-mesh) and 26 s (21×21×21 k-mesh) on 4 vCPUs (AMD EPYC).", "r²SCAN single point (4 atoms, 12×12×12 k-mesh): 11 s on 4 vCPUs (AMD EPYC).", "Together these used 3.3 vCPU-minutes."]}}